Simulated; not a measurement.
{"formula": "Sn3IrS8", "space_group": "C2/m", "property": "optical response and colour of a metal", "method": {"name": "r²SCAN+rVV10", "program": "dft", "known_error": "In our tests on 21 metals, its reflectance near 633 nm missed the measured one by 4 percentage points in the median, but by 19 to 28 in copper, TiN and AuAl₂, and in an earlier test by 38 in VN."}, "notes": ["The spectrum is that of independent particles, without local fields or spin–orbit coupling. The free electrons' damping isn't calculated, but taken as 0.1 eV. The transitions between bands are smeared by 0.1 eV, and their lifetimes, which would smooth peaks and dips, are left out.", "A reflectance is a flat surface's at normal incidence, and the colour is that of its mirror reflection in daylight. They and ε are means over polarisations. The film is free-standing and has that mean ε, and the sunlight is AM1.5G. The sphere is far smaller than the wavelength, and a value for a range is a mean over photon energy.", "Local fields would change ε most for light polarised perpendicular to its layers.", "The lowest plasmon is taken as the first energy at which ε₁ rises through zero with an ε₂ under 2, or under 5 if that zero is sharp. The strongest peak of energy loss can lie far higher. Over 8 eV ε₁ often grazes zero, so the plasmon can be many eV wide, and another zero could have counted. Its energy hasn't been tested against measurement."], "values": {"unscreened_plasma_energy_of_free_electrons_eV": 1.63, "least_unscreened_plasma_energy_over_polarisations_eV": 1.13, "polarisation_of_plasmon_and_onset": "in the direction in which the crystal conducts best", "lowest_plasmon_eV": 19.95, "interband_onset_eV": null, "reflectance_percent": {"450 nm": 37, "550 nm": 31, "633 nm": 25, "650 nm": 25}, "permittivity_at_633_nm": {"ε1": 9.4, "ε2": 0.82}, "interband_ε2": {"0.5 eV": 12, "0.75 eV": 5.1, "1 eV": 3.1, "1.25 eV": 2.4, "1.5 eV": 1.6, "2 eV": 0.7, "3 eV": 9.5, "5 eV": 8.6}, "colour_CIELAB": {"L*": 62, "a*": -4, "b*": -8, "C*": 8}, "sunlight_absorbed_by_an_opaque_piece_percent": 71, "daylight_through_a_10_nm_film_percent": 64, "width_of_hyperbolic_range_eV": 0.0, "absorption_of_a_small_sphere_in_water_um2_per_um3": {"400 to 700 nm": 4.7, "700 to 1350 nm": 4.2}, "mean_interband_ε2_from_800_to_2500_nm": 4.1}, "structure": {"cell": {"a": 12.724, "b": 7.318, "c": 8.293, "beta": 139.12}, "sites": [["Sn", "2a", 0, 0, 0], ["Sn", "4e", 0.25, 0.25, 0], ["Ir", "2b", 0, 0.5, 0], ["S", "4i", 0.0303, 0, 0.7262], ["S", "4i", 0.4664, 0, 0.2475], ["S", "8j", 0.1986, 0.2678, 0.2448]], "relaxed_in": "r²SCAN+rVV10", "starting_structure": "a calculated one, made by putting other elements into a structure from the Materials Project or the Crystallography Open Database and relaxing it with the learned potential PET-OMat"}, "ground_state": {"method": "r²SCAN+rVV10", "program": "dft", "energy_above_hull_meV_per_atom": 35, "magnetic_order": "none"}, "notes_on_the_results": {"notes": ["The free electrons' plasma energy is 1.63 eV (2.2 at 36° from c, 1.4 at 13° from a and 1.1 along b). The plasmon is given for light polarised in the direction in which the crystal conducts best. That polarisation's ε₁ first rises through zero at 0.98 eV, but with an ε₂ of 3.9 that is too damped to count as a plasmon. With such a loss a zero counts only if its width is under a fifth of its energy, and this one's width is 0.33 eV. The lowest zero that is sharp, or has little loss, is the plasmon at 19.95 eV.", "Up to 8 eV, the mean ε₂ of the transitions between bands has local peaks of 9.8 at 3.1 eV and 11 at 5.4 eV. For light polarised in the direction in which the crystal conducts best, the ε₂ of the transitions between bands is already over 1 at 0.3 eV, the lowest energy that is looked at, so no onset is given. A clear window, in which it stays under 1 just above the plasmon, is looked for only where the plasmon lies under 5 eV.", "At 633 nm, by axis, ε is 5.9 + 1.5i perpendicular to the ab plane, 11 + 0.49i along b and 12 + 0.42i along a. Depending on the polarisation, the reflectance runs from 18 to 30%, a contrast of 11 points by the unrounded values.", "Between 0.5 and 5 eV, a small sphere of it in water absorbs with its most prominent peak at 0.89 eV, where its cross-section for each volume is 8.9 μm² per μm³ and ε is −2.3 + 4.7i for the polarisation that absorbs most. By 5 eV that cross-section has risen further, to 23. The sphere's plasmon needs ε₁ near −3.5 and a small ε₂.", "From 5.87 eV to 7.18 eV, ε₁ is negative for one polarisation and positive for another, and that is the widest of several such stretches. But to count as hyperbolic it has to be larger in size than ε₂ in both, and no such range is 0.05 eV wide. Within that stretch it comes nearest at 6.76 eV, where ε is −1.6 + 7.9i along a and 2.2 + 10i perpendicular to the ab plane.", "The remaining notes are on the crystal's structure and ground state.", "The ground state's Fermi level lies about 0.3 eV below a gap of about 1.7 eV, with 1 hole between them for every 12 atoms."]}, "run_times": {"this_property": ["r²SCAN+rVV10 single point with independent-particle optics (12 atoms, 245 k-points, 77 empty bands): 3.8 min on 16 vCPUs (AMD EPYC)."]}}